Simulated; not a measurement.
{"material": "amorphous Al₆₄Sr₂₂Hf₇Si₇ oxide", "nominal_atomic_percent": {"Al": 26.02, "Hf": 2.85, "O": 59.35, "Si": 2.85, "Sr": 8.94}, "how_its_cells_were_made": "The learned potential PET-MAD-S 1.6 cooled 6 melts of about 100 atoms (starting temperature 3500 to 4000 K) at 76 to 88 K/ps, with its pressure corrected to DFT's, to 45% of their starting temperature, and then to 300 K in a few ps. VASP, in r²SCAN+rVV10 without spin, then relaxed each glass's atoms and volume at 0 K. Springs kept the hot anions from pairing. So fast a quench leaves more disorder than a real glass has, and the composition may really crystallise or unmix.", "cell": "Number 2 of 6. One cell's values scatter about the glass's.", "atoms_in_the_cell": {"Al": 26, "Hf": 3, "O": 60, "Si": 3, "Sr": 9}, "structure": {"method": "A learned potential's quench, last relaxed in r²SCAN+rVV10 by our DFT code.", "cubic_cell_side_angstrom": 10.884, "positions_angstrom": {"Al": [[10.27, 6.4, 4.72], [5.43, 8.19, 3.79], [1.27, 1.14, 5.17], [3.95, 3.81, 9.9], [1.64, 2.11, 9.89], [9.81, 0.92, 3.47], [8.63, 4.63, 6.89], [3.79, 2.79, 4.04], [5.46, 9.84, 10.57], [5.43, 4.88, 7.46], [1.81, 5.17, 0.24], [4.5, 7.06, 1.04], [0.63, 3.8, 3.29], [4.68, 10.86, 2.69], [8.57, 3.02, 1.59], [5.4, 4.05, 1.77], [8.33, 7.87, 2.22], [9.97, 3.97, 9.68], [2.81, 10.61, 10.81], [7.54, 10.88, 1.65], [0.53, 10.58, 8.06], [2.89, 2.44, 1.53], [3.34, 9.71, 5.59], [9.42, 1.5, 6.45], [4.7, 10.52, 7.99], [0.77, 9.24, 3.9]], "Hf": [[8.02, 9.54, 8.16], [10.12, 5.8, 1.48], [3.97, 2.25, 6.9]], "O": [[8.98, 5.88, 5.72], [3.36, 0.17, 6.79], [8.35, 6.55, 1.01], [0.15, 8.03, 5.22], [0.22, 0.78, 6.62], [3.94, 4.32, 6.76], [9.89, 3.92, 2.4], [8.83, 0.99, 4.87], [3.82, 1.47, 2.83], [6.71, 0.22, 0.14], [2.67, 8.01, 5.58], [6.41, 0.07, 2.93], [1.85, 10.4, 4.73], [1.11, 6.52, 7.25], [4.57, 9.76, 4.23], [1.63, 8.21, 2.8], [7.02, 7.8, 3.31], [9.67, 6.96, 3.16], [1.18, 5.37, 1.99], [2.96, 5.27, 9.71], [8.86, 1.28, 1.95], [4.61, 8.99, 6.95], [7.13, 8.73, 6.5], [3.11, 2.55, 8.9], [1.3, 9.05, 7.54], [8.47, 9.42, 1.47], [2.33, 3.36, 3.0], [5.38, 7.14, 5.23], [4.34, 7.49, 2.68], [2.42, 2.42, 5.49], [7.06, 3.63, 2.14], [9.59, 3.21, 6.57], [0.05, 5.25, 10.5], [8.77, 3.28, 10.75], [2.68, 6.92, 0.65], [0.26, 2.02, 3.93], [0.26, 2.86, 9.08], [8.21, 7.84, 9.01], [1.96, 3.42, 0.29], [4.7, 4.24, 3.39], [6.23, 9.9, 8.88], [5.25, 8.05, 10.71], [5.47, 1.2, 7.69], [0.57, 5.08, 4.58], [3.91, 10.17, 9.52], [0.04, 7.62, 0.74], [5.27, 5.53, 0.88], [10.56, 10.28, 3.09], [6.9, 4.45, 6.63], [9.98, 9.89, 8.83], [4.26, 10.28, 1.08], [4.43, 3.04, 0.64], [5.54, 6.67, 7.78], [1.78, 9.26, 0.27], [1.42, 0.38, 9.38], [8.27, 0.68, 7.5], [5.51, 4.1, 9.06], [9.1, 5.01, 8.56], [4.99, 2.18, 5.19], [2.08, 1.12, 0.67]], "Si": [[1.3, 7.88, 6.43], [5.76, 7.84, 6.64], [1.55, 7.99, 1.22]], "Sr": [[10.4, 7.28, 9.1], [2.9, 6.0, 3.89], [6.95, 6.12, 10.0], [1.15, 4.11, 7.03], [10.47, 10.4, 0.42], [7.03, 1.99, 9.3], [3.38, 7.56, 8.93], [6.94, 5.29, 4.24], [6.6, 0.43, 5.37]]}}, "density": {"method": "The volume that VASP's r²SCAN+rVV10 gave after the learned potential's quench.", "known_error": "It was 4% from the measured density (root mean square) in 45 oxide glasses and dense films.", "g_per_cm3": 3.95}, "thermal_conductivity": {"method": "Calculated by the harmonic theory of Allen and Feldman, in r²SCAN+rVV10 without spin, by our plane-wave PAW DFT code. That relaxed the cell's atoms again at its volume, to 0.003 eV/Å, and found its force constants by perturbation theory, at 500 eV and Γ. They were interpolated to 4×4×4 wavevectors, with the long-ranged forces of the Born charges. A mode's diffusivity sums its couplings to the others by the heat flux, and we gave that sum's delta function a Gaussian's standard deviation of 1.3 meV, which is four spacings of the lower half of the modes. The modes have Bose–Einstein statistics, and the structure is frozen at every temperature. Anharmonicity, the long free paths of sound waves, any electrons' heat and a film's interfaces are left out.", "known_error": "It usually reads low, and it failed its check on films. For about 55 bulk oxide glasses at room temperature, it gave a median 0.8 of the measured value, and 0.65 to 1.1 for eight in ten. About a quarter of those were measured as diffusivities, which we multiplied by our own heat capacities. For 19 oxide and nitride films the median was 0.8 too, but that range was 0.5 to 1.6, and it predicted the changes between one laboratory's films no better than assuming none. In–Zn and In–Ga–Zn oxides read 0.45 to 0.75, and no oxide of Hf or Zr could be checked. Other temperatures are nearly unchecked, and the cold values can be much lower still, as Si₃N₄'s was at 100 K.", "at_300_k_w_per_m_k": 0.898, "along_x_y_and_z_at_300_k_w_per_m_k": [0.928, 0.878, 0.89], "by_temperature_w_per_m_k": {"100 K": 0.405, "150 K": 0.589, "200 K": 0.725, "250 K": 0.825, "300 K": 0.898, "400 K": 0.993, "500 K": 1.05, "600 K": 1.08}}, "dielectric_response": {"method": "Perturbation theory in r²SCAN+rVV10 by our DFT code, on a shifted 2×2×2 mesh, with the ions' part from the harmonic modes at Γ. One soft mode can dominate that part in a cell.", "known_error": "These weren't themselves checked against measurements. In 356 oxide cells both constants were a median 2% above those of a method in VASP, whose static constant erred by about 25% against measured oxides. That one was 1.6 to 1.8 times too high for five of nine films with much La or Zr, and only 0.4 to 0.6 of the four highest measured constants, those of Nb₂O₅, SrTa₂O₆, LaLuO₃ and a bismuth borate.", "electronic_dielectric_constant": 2.89, "static_dielectric_constant": 10.5, "mean_born_charges_e": {"Al": 2.68, "Hf": 4.33, "O": -1.9, "Si": 3.04, "Sr": 2.47}}, "run_times": ["r²SCAN+rVV10 relaxation, perturbation theory with a field and Allen–Feldman sums in our DFT code (101 atoms): 462 s on 16 vCPUs (Intel Xeon)."]}